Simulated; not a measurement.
{"material": "amorphous AlTaO₄ on Si₃Ge", "family": "amorphous insulators on silicon, germanium and other cubic channels", "design": {"channel": "Si3Ge", "host": "Al", "guest": "Ta", "share": 0.5, "nitrogen": 0}, "what": "one periodic stack of amorphous AlTaO₄ and Si₃Ge(001), with two interfaces", "formula": "Al20Ta20Ge24O96Si64", "method": "A stack is periodic, with two abrupt interfaces on Si₃Ge(001), and has no native oxide, interlayer, hydrogen or fixed charge. The insulator has just enough extra anions to take the electrons of the faces' cut bonds. The channel is an unstrained, ordered cell of eight atoms, and not a random alloy. The insulator was melted and quenched between the faces by the learned potential PET-MAD, with every mass set to 25 u, under restraints that keep the channel whole, its back bonds free of anions, the anions apart and the film unpolarised. Then r²SCAN relaxed it for up to about eight steps at one k-point, with the channel's inner planes held, and lined up the two sides by the potentials at their atoms. The insulator's edges are medians over 6 cells of the glass alone, which PET-MAD quenched and r²SCAN relaxed. They are from PBE0 with 1/ε∞ of exact exchange, in one snapshot of PET-MAD's zero-point and 300 K vibrations. The channel's edges are HSE06's at r²SCAN's lattice, with the valence edge raised as spin–orbit coupling raises r²SCAN's. The code is our DFT code, but for the channel's lattice and spin–orbit shift and the glass's ε∞, which are VASP's.", "check_against_measurements": {"summary": "This method failed its check, against internal photoemission from one group on 12 channels and photoemission from seven groups on silicon. Between channels, a change in the insulator's conduction edge over the channel's valence edge was 0.68 eV off (root mean square), where 0.5 was allowed and predicting no change gives 0.70. A change of insulator was 0.69 eV off for electrons, against 0.64, and 0.87 for holes, against 0.92. Without silica, both were about twice as far off as predicting no change. Against internal photoemission, the conduction edges of insulators other than silica lay 0.5 eV too low on silicon, on average, and 0.5 eV too high on germanium. Barriers for holes were 0.7 eV too high on average, and Al₂O₃'s and HfO₂'s on silicon 0.9 to 2.3 eV too high. Nine of the alloy channels weren't compared, SiGe among them. The channel's gap, which the barrier for electrons subtracts, is unchecked, as are the density, the permittivity and the bonds.", "properties": {}}, "caveats": ["The potential feels no long-range field, and it sets where the ions near the interface end up, and so the interface's dipole. Melting eight pairs again in r²SCAN moved their mean barriers by up to 0.7 eV, and the standard errors leave that out.", "A stack has a gap if r²SCAN gives it over 0.3 eV at its one k-point. The others are averaged in, and the mean is unsound if they are the majority.", "By our own rule, a cell is partly crystallised if its cations' strongest Bragg peak is over half a perfect crystal's. Glassy ones have 0.15 to 0.4 of it, and some lie between.", "The hybrid's gaps of these glasses can miss those of real films by about 2 eV either way. Silica's is 9.9 eV against a measured 8.9 (Afanas'ev and Stesmans, 2000)."], "against_photoemission": "This very pair wasn't compared. In the check's Al₂O₃ on Si, the insulator's conduction edge over the channel's valence edge is 1.37 eV below the median of 4 series of measurements (whose values span 0.6 eV), and the barrier for holes is 1.87 eV above the median of 6 series of measurements (whose values span 1.0 eV). In the check's Al₂Hf₂O₇ on Si, the insulator's conduction edge over the channel's valence edge is 0.76 eV below one group's measured value, and the barrier for holes is 1.77 eV above one group's measured value. In the check's AlLaO₃ on Si, the insulator's conduction edge over the channel's valence edge is within 0.1 eV of one group's measured value, and the barrier for holes is 0.36 eV above what follows from that group's gap of the insulator. In the check's Ta₂O₅ on Si, the barrier for holes is 0.53 eV above one group's measured value. This design may miss by another amount.", "this_stack": {"electron_barrier_ev": 1.121, "hole_barrier_ev": 4.325, "r2scan_gap_at_one_k_point_ev": 1.069}, "mean_of_all_stacks": {"electron_barrier_ev": 1.028, "hole_barrier_ev": 4.418, "percent_with_a_gap": 90.0}, "partly_crystallised": false, "strongest_bragg_peak_of_the_cations": 0.399, "mean_atom_of_the_channel_faces": {"bonds_to_insulator_anions": 2.062, "bonds_to_insulator_cations": 0.0, "bonds_along_the_face": 0.0, "share_with_under_four_bonds": 0.0}, "largest_force_left_ev_angstrom": 0.098, "quench_ps": 14.1, "structure_from_learned_potential": {"lattice_angstrom": [[10.99, 0.0, 0.0], [0.0, 10.99, 0.0], [0.0, 0.0, 31.009]], "sites_fractional": [["Si", 0.9798, 0.9692, 0.4476], ["Si", 0.2859, 0.2456, 0.4498], ["Si", 0.0288, 0.5232, 0.4418], ["Si", 0.2422, 0.7127, 0.4431], ["Si", 0.536, 0.0222, 0.4445], ["Si", 0.746, 0.2187, 0.4451], ["Si", 0.4776, 0.4623, 0.4477], ["Si", 0.7762, 0.7629, 0.4487], ["Ge", 0.1325, 0.3601, 0.405], ["Si", 0.3911, 0.1243, 0.3996], ["Ge", 0.1289, 0.8655, 0.4032], ["Si", 0.3813, 0.6089, 0.3996], ["Ge", 0.6305, 0.3662, 0.4035], ["Si", 0.8828, 0.114, 0.4003], ["Ge", 0.6312, 0.867, 0.4025], ["Si", 0.884, 0.63, 0.4002], ["Si", 0.0015, 0.2472, 0.3569], ["Ge", 0.2528, 0.0003, 0.3573], ["Si", 0.0022, 0.7525, 0.3543], ["Ge", 0.2482, 0.4924, 0.3551], ["Si", 0.5041, 0.2519, 0.3544], ["Ge", 0.7507, 0.9973, 0.3548], ["Si", 0.5003, 0.7461, 0.3568], ["Ge", 0.7521, 0.5018, 0.3572], ["Si", 0.1236, 0.1264, 0.3101], ["Si", 0.3764, 0.3736, 0.3101], ["Si", 0.1236, 0.6264, 0.3101], ["Si", 0.3764, 0.8736, 0.3101], ["Si", 0.6236, 0.1264, 0.3101], ["Si", 0.8764, 0.3736, 0.3101], ["Si", 0.6236, 0.6264, 0.3101], ["Si", 0.8764, 0.8736, 0.3101], ["Si", 0.9986, 0.0014, 0.2668], ["Si", 0.2514, 0.2486, 0.2668], ["Si", 0.9986, 0.5014, 0.2668], ["Si", 0.2514, 0.7486, 0.2668], ["Si", 0.4986, 0.0014, 0.2668], ["Si", 0.7514, 0.2486, 0.2668], ["Si", 0.4986, 0.5014, 0.2668], ["Si", 0.7514, 0.7486, 0.2668], ["Ge", 0.1236, 0.3736, 0.2225], ["Si", 0.3764, 0.1264, 0.2225], ["Ge", 0.1236, 0.8736, 0.2225], ["Si", 0.3764, 0.6264, 0.2225], ["Ge", 0.6236, 0.3736, 0.2225], ["Si", 0.8764, 0.1264, 0.2225], ["Ge", 0.6236, 0.8736, 0.2225], ["Si", 0.8764, 0.6264, 0.2225], ["Si", 0.9986, 0.2486, 0.1772], ["Ge", 0.2514, 0.0014, 0.1772], ["Si", 0.9986, 0.7486, 0.1772], ["Ge", 0.2514, 0.5014, 0.1772], ["Si", 0.4986, 0.2486, 0.1772], ["Ge", 0.7514, 0.0014, 0.1772], ["Si", 0.4986, 0.7486, 0.1772], ["Ge", 0.7514, 0.5014, 0.1772], ["Si", 0.1236, 0.1264, 0.1329], ["Si", 0.3764, 0.3736, 0.1329], ["Si", 0.1236, 0.6264, 0.1329], ["Si", 0.3764, 0.8736, 0.1329], ["Si", 0.6236, 0.1264, 0.1329], ["Si", 0.8764, 0.3736, 0.1329], ["Si", 0.6236, 0.6264, 0.1329], ["Si", 0.8764, 0.8736, 0.1329], ["Si", 0.9954, 0.0042, 0.0884], ["Si", 0.2516, 0.2536, 0.0871], ["Si", 0.9926, 0.5101, 0.0895], ["Si", 0.2423, 0.7588, 0.0937], ["Si", 0.4924, 0.011, 0.089], ["Si", 0.7461, 0.2528, 0.0889], ["Si", 0.4975, 0.5042, 0.0907], ["Si", 0.7487, 0.7551, 0.0867], ["Ge", 0.1212, 0.3856, 0.0461], ["Si", 0.3816, 0.1409, 0.0399], ["Ge", 0.1227, 0.8762, 0.0466], ["Si", 0.3737, 0.6448, 0.0536], ["Ge", 0.5972, 0.3598, 0.0454], ["Si", 0.8798, 0.1352, 0.0435], ["Ge", 0.6157, 0.8879, 0.0443], ["Si", 0.8748, 0.6329, 0.0413], ["Si", 0.9806, 0.2851, 0.0015], ["Ge", 0.26, 0.9929, 0.9999], ["Si", 0.0194, 0.7463, 0.9984], ["Ge", 0.2372, 0.5431, 0.0067], ["Si", 0.4964, 0.2063, 0.9771], ["Ge", 0.7191, 0.0453, 0.0], ["Si", 0.4635, 0.7798, 0.0058], ["Ge", 0.7527, 0.4728, 0.0062], ["O", 0.0558, 0.2458, 0.9587], ["O", 0.8829, 0.3281, 0.6978], ["O", 0.0087, 0.2908, 0.6342], ["O", 0.9131, 0.496, 0.8719], ["Al", 0.1664, 0.7879, 0.8544], ["O", 0.7858, 0.5163, 0.5485], ["Ta", 0.1655, 0.0493, 0.5344], ["O", 0.8747, 0.3776, 0.9879], ["O", 0.4809, 0.0901, 0.9443], ["O", 0.3074, 0.537, 0.955], ["Al", 0.7917, 0.3749, 0.7421], ["O", 0.0678, 0.6451, 0.662], ["O", 0.2952, 0.6108, 0.6785], ["O", 0.3779, 0.3597, 0.4641], ["Al", 0.2717, 0.0106, 0.849], ["Ta", 0.6219, 0.6104, 0.5354], ["Ta", 0.7937, 0.9493, 0.675], ["O", 0.8056, 0.7017, 0.8003], ["Ta", 0.5702, 0.1082, 0.746], ["O", 0.0422, 0.0307, 0.4897], ["O", 0.9689, 0.847, 0.9657], ["O", 0.6427, 0.1882, 0.988], ["Al", 0.5504, 0.3413, 0.6835], ["O", 0.2865, 0.7315, 0.8893], ["O", 0.4408, 0.3202, 0.9487], ["Al", 0.4089, 0.8509, 0.514], ["O", 0.4883, 0.9906, 0.7763], ["Al", 0.9737, 0.9563, 0.8577], ["O", 0.7256, 0.98, 0.9444], ["O", 0.1354, 0.6172, 0.4586], ["O", 0.1231, 0.6502, 0.9754], ["O", 0.686, 0.9071, 0.6267], ["Al", 0.8458, 0.8705, 0.9314], ["O", 0.177, 0.8429, 0.6361], ["O", 0.3306, 0.6903, 0.5978], ["O", 0.4953, 0.7109, 0.826], ["O", 0.9526, 0.4767, 0.4833], ["O", 0.1872, 0.8046, 0.7336], ["O", 0.7367, 0.7902, 0.7043], ["O", 0.6308, 0.3645, 0.7338], ["O", 0.8751, 0.8692, 0.463], ["Al", 0.4178, 0.7969, 0.8651], ["Ta", 0.9974, 0.3897, 0.8315], ["O", 0.4787, 0.2007, 0.6988], ["O", 0.692, 0.5065, 0.9542], ["Ta", 0.5667, 0.9895, 0.9045], ["O", 0.307, 0.0301, 0.7144], ["O", 0.0378, 0.365, 0.5549], ["O", 0.7034, 0.6898, 0.5871], ["O", 0.2222, 0.4817, 0.8875], ["Al", 0.5323, 0.3867, 0.7789], ["O", 0.5238, 0.6865, 0.9722], ["Al", 0.3138, 0.1842, 0.7], ["O", 0.4258, 0.4346, 0.6719], ["O", 0.475, 0.2385, 0.786], ["O", 0.9515, 0.0523, 0.8141], ["O", 0.4802, 0.9667, 0.488], ["Ta", 0.3738, 0.5371, 0.6195], ["Ta", 0.3812, 0.4309, 0.9043], ["O", 0.521, 0.7645, 0.5457], ["O", 0.2486, 0.1572, 0.4894], ["O", 0.294, 0.9231, 0.5479], ["O", 0.8164, 0.2831, 0.5764], ["O", 0.4987, 0.5467, 0.8953], ["Ta", 0.0947, 0.1428, 0.912], ["Al", 0.2989, 0.8482, 0.6], ["Al", 0.1395, 0.3094, 0.5985], ["Al", 0.0268, 0.8424, 0.6075], ["O", 0.04, 0.1764, 0.7329], ["O", 0.3877, 0.3384, 0.8521], ["O", 0.438, 0.9064, 0.6167], ["Al", 0.849, 0.6187, 0.5918], ["O", 0.7128, 0.699, 0.4914], ["O", 0.8871, 0.324, 0.7882], ["O", 0.2534, 0.4309, 0.6027], ["O", 0.6675, 0.3362, 0.6473], ["O", 0.0677, 0.6833, 0.8872], ["Al", 0.1881, 0.7379, 0.6797], ["O", 0.4067, 0.9609, 0.8741], ["O", 0.8738, 0.9854, 0.7306], ["O", 0.6428, 0.0654, 0.8635], ["O", 0.7614, 0.7421, 0.9475], ["O", 0.4183, 0.4835, 0.7606], ["O", 0.1956, 0.0503, 0.9509], ["Al", 0.0846, 0.6941, 0.7676], ["Ta", 0.9048, 0.1216, 0.7633], ["Ta", 0.6365, 0.6474, 0.9272], ["O", 0.2806, 0.2952, 0.743], ["O", 0.1835, 0.1741, 0.5727], ["O", 0.5395, 0.5209, 0.4918], ["Ta", 0.8887, 0.3787, 0.5291], ["O", 0.9309, 0.8899, 0.6496], ["Ta", 0.2854, 0.4804, 0.7238], ["O", 0.871, 0.517, 0.6367], ["O", 0.437, 0.8051, 0.7286], ["O", 0.3659, 0.8726, 0.9839], ["O", 0.9634, 0.6863, 0.73], ["Ta", 0.6372, 0.6309, 0.8156], ["O", 0.6256, 0.4628, 0.8148], ["O", 0.0093, 0.5624, 0.8059], ["O", 0.9648, 0.7163, 0.5835], ["O", 0.201, 0.5834, 0.7585], ["O", 0.0668, 0.9571, 0.5709], ["O", 0.3192, 0.7562, 0.4842], ["O", 0.5559, 0.8089, 0.8994], ["O", 0.6308, 0.6546, 0.7535], ["O", 0.0996, 0.4308, 0.7037], ["Ta", 0.2975, 0.2503, 0.808], ["O", 0.1564, 0.3485, 0.8104], ["Ta", 0.3301, 0.9095, 0.7553], ["O", 0.2305, 0.1622, 0.8692], ["Al", 0.8028, 0.686, 0.7428], ["O", 0.2755, 0.0797, 0.7968], ["O", 0.511, 0.5323, 0.5807], ["O", 0.8112, 0.1166, 0.6532], ["Ta", 0.8246, 0.2776, 0.6362], ["O", 0.1336, 0.9436, 0.8687], ["O", 0.0149, 0.2694, 0.8734], ["O", 0.8202, 0.5279, 0.7292], ["O", 0.8151, 0.2703, 0.4883], ["O", 0.7298, 0.1625, 0.7637], ["Al", 0.1945, 0.6179, 0.918], ["Al", 0.0677, 0.2739, 0.6882], ["O", 0.8813, 0.8358, 0.8759], ["Ta", 0.5688, 0.7995, 0.6102], ["O", 0.7298, 0.6412, 0.8697], ["Al", 0.5761, 0.747, 0.7107], ["O", 0.5424, 0.6974, 0.6577], ["O", 0.9561, 0.0454, 0.9062], ["O", 0.6408, 0.1209, 0.4599], ["O", 0.0461, 0.7805, 0.8147], ["Ta", 0.9203, 0.6592, 0.8507], ["O", 0.2891, 0.8502, 0.817], ["Ta", 0.9648, 0.5371, 0.6878], ["O", 0.6335, 0.0051, 0.7053], ["O", 0.21, 0.2372, 0.6632]]}, "structure_after_r2scan": {"lattice_angstrom": [[10.99, 0.0, 0.0], [0.0, 10.99, 0.0], [0.0, 0.0, 31.009]], "sites_fractional": [["Si", 0.9723, 0.9678, 0.4449], ["Si", 0.2792, 0.243, 0.4476], ["Si", 0.0219, 0.522, 0.4397], ["Si", 0.2355, 0.7096, 0.4414], ["Si", 0.5288, 0.0197, 0.4421], ["Si", 0.7383, 0.2149, 0.4421], ["Si", 0.4694, 0.4598, 0.4451], ["Si", 0.7706, 0.762, 0.4458], ["Ge", 0.1253, 0.357, 0.4049], ["Si", 0.3861, 0.123, 0.3983], ["Ge", 0.1252, 0.8652, 0.4029], ["Si", 0.3759, 0.608, 0.3987], ["Ge", 0.6262, 0.366, 0.4028], ["Si", 0.8781, 0.113, 0.3989], ["Ge", 0.6244, 0.8646, 0.4012], ["Si", 0.8796, 0.629, 0.3986], ["Si", 0.9983, 0.2449, 0.3557], ["Ge", 0.25, 0.9985, 0.3562], ["Si", 0.0003, 0.7515, 0.3537], ["Ge", 0.2445, 0.4892, 0.3546], ["Si", 0.5016, 0.2501, 0.3537], ["Ge", 0.7474, 0.9946, 0.3538], ["Si", 0.4966, 0.7428, 0.3556], ["Ge", 0.7493, 0.5001, 0.3561], ["Si", 0.1236, 0.1264, 0.3101], ["Si", 0.3764, 0.3736, 0.3101], ["Si", 0.1236, 0.6264, 0.3101], ["Si", 0.3764, 0.8736, 0.3101], ["Si", 0.6236, 0.1264, 0.3101], ["Si", 0.8764, 0.3736, 0.3101], ["Si", 0.6236, 0.6264, 0.3101], ["Si", 0.8764, 0.8736, 0.3101], ["Si", 0.9986, 0.0014, 0.2668], ["Si", 0.2514, 0.2486, 0.2668], ["Si", 0.9986, 0.5014, 0.2668], ["Si", 0.2514, 0.7486, 0.2668], ["Si", 0.4986, 0.0014, 0.2668], ["Si", 0.7514, 0.2486, 0.2668], ["Si", 0.4986, 0.5014, 0.2668], ["Si", 0.7514, 0.7486, 0.2668], ["Ge", 0.1236, 0.3736, 0.2225], ["Si", 0.3764, 0.1264, 0.2225], ["Ge", 0.1236, 0.8736, 0.2225], ["Si", 0.3764, 0.6264, 0.2225], ["Ge", 0.6236, 0.3736, 0.2225], ["Si", 0.8764, 0.1264, 0.2225], ["Ge", 0.6236, 0.8736, 0.2225], ["Si", 0.8764, 0.6264, 0.2225], ["Si", 0.9986, 0.2486, 0.1772], ["Ge", 0.2514, 0.0014, 0.1772], ["Si", 0.9986, 0.7486, 0.1772], ["Ge", 0.2514, 0.5014, 0.1772], ["Si", 0.4986, 0.2486, 0.1772], ["Ge", 0.7514, 0.0014, 0.1772], ["Si", 0.4986, 0.7486, 0.1772], ["Ge", 0.7514, 0.5014, 0.1772], ["Si", 0.1236, 0.1264, 0.1329], ["Si", 0.3764, 0.3736, 0.1329], ["Si", 0.1236, 0.6264, 0.1329], ["Si", 0.3764, 0.8736, 0.1329], ["Si", 0.6236, 0.1264, 0.1329], ["Si", 0.8764, 0.3736, 0.1329], ["Si", 0.6236, 0.6264, 0.1329], ["Si", 0.8764, 0.8736, 0.1329], ["Si", 0.9961, 0.0025, 0.0883], ["Si", 0.2532, 0.2517, 0.0863], ["Si", 0.9963, 0.5059, 0.0886], ["Si", 0.243, 0.7576, 0.0935], ["Si", 0.4939, 0.0086, 0.0883], ["Si", 0.7437, 0.2533, 0.0884], ["Si", 0.5004, 0.5019, 0.0905], ["Si", 0.7501, 0.7528, 0.0866], ["Ge", 0.1223, 0.3789, 0.043], ["Si", 0.3794, 0.1347, 0.0383], ["Ge", 0.1201, 0.8712, 0.0456], ["Si", 0.3734, 0.6409, 0.0537], ["Ge", 0.5947, 0.3581, 0.0429], ["Si", 0.8777, 0.1321, 0.0435], ["Ge", 0.617, 0.8834, 0.0433], ["Si", 0.8752, 0.628, 0.0408], ["Si", 0.9781, 0.276, 0.9996], ["Ge", 0.2602, 0.9832, 0.9993], ["Si", 0.017, 0.741, 0.9979], ["Ge", 0.2368, 0.5414, 0.0063], ["Si", 0.495, 0.2018, 0.9771], ["Ge", 0.7196, 0.0402, 0.9988], ["Si", 0.463, 0.7748, 0.0058], ["Ge", 0.7571, 0.4669, 0.0063], ["O", 0.0444, 0.2252, 0.9556], ["O", 0.8695, 0.3189, 0.6957], ["O", 0.9957, 0.2916, 0.6315], ["O", 0.9121, 0.4857, 0.8722], ["Al", 0.1624, 0.7803, 0.8524], ["O", 0.7716, 0.5139, 0.5459], ["Ta", 0.1541, 0.0458, 0.5318], ["O", 0.876, 0.3716, 0.9849], ["O", 0.4787, 0.0897, 0.9414], ["O", 0.3091, 0.5369, 0.9544], ["Al", 0.7752, 0.3567, 0.7414], ["O", 0.048, 0.6367, 0.6611], ["O", 0.2772, 0.6043, 0.6758], ["O", 0.3703, 0.3576, 0.4618], ["Al", 0.2696, 0.0019, 0.8466], ["Ta", 0.6114, 0.6122, 0.532], ["Ta", 0.7797, 0.9438, 0.6729], ["O", 0.7941, 0.6934, 0.7996], ["Ta", 0.5602, 0.1146, 0.743], ["O", 0.0311, 0.032, 0.4876], ["O", 0.9702, 0.839, 0.9634], ["O", 0.6426, 0.18, 0.9854], ["Al", 0.5331, 0.3355, 0.6798], ["O", 0.282, 0.7244, 0.8871], ["O", 0.4393, 0.3167, 0.9482], ["Al", 0.3992, 0.8509, 0.512], ["O", 0.479, 0.9926, 0.7706], ["Al", 0.9696, 0.9378, 0.8519], ["O", 0.7226, 0.9754, 0.9422], ["O", 0.1285, 0.6143, 0.4571], ["O", 0.1207, 0.6442, 0.9741], ["O", 0.6663, 0.9005, 0.6261], ["Al", 0.8502, 0.8732, 0.9284], ["O", 0.1589, 0.8331, 0.6335], ["O", 0.3142, 0.6858, 0.5947], ["O", 0.4882, 0.7114, 0.825], ["O", 0.9401, 0.4764, 0.4803], ["O", 0.1719, 0.7988, 0.731], ["O", 0.7217, 0.7868, 0.7041], ["O", 0.6126, 0.3609, 0.7297], ["O", 0.8677, 0.8686, 0.4608], ["Al", 0.4203, 0.7868, 0.8686], ["Ta", 0.9906, 0.3779, 0.832], ["O", 0.4603, 0.196, 0.697], ["O", 0.6958, 0.5015, 0.9538], ["Ta", 0.5654, 0.9856, 0.9035], ["O", 0.2853, 0.0248, 0.7125], ["O", 0.0249, 0.3648, 0.5514], ["O", 0.6875, 0.6843, 0.5859], ["O", 0.2176, 0.4745, 0.8885], ["Al", 0.5192, 0.388, 0.7756], ["O", 0.5261, 0.6817, 0.9723], ["Al", 0.2953, 0.18, 0.7002], ["O", 0.4093, 0.4292, 0.6686], ["O", 0.465, 0.2392, 0.7845], ["O", 0.9447, 0.0406, 0.8105], ["O", 0.4716, 0.9643, 0.4854], ["Ta", 0.3583, 0.5323, 0.6162], ["Ta", 0.3797, 0.4292, 0.9054], ["O", 0.5091, 0.7635, 0.5439], ["O", 0.2401, 0.1543, 0.4874], ["O", 0.286, 0.9227, 0.5461], ["O", 0.8052, 0.282, 0.5739], ["O", 0.4972, 0.5453, 0.8937], ["Ta", 0.0883, 0.1202, 0.9104], ["Al", 0.2807, 0.8435, 0.5974], ["Al", 0.1229, 0.3086, 0.5945], ["Al", 0.0107, 0.834, 0.6043], ["O", 0.0333, 0.1692, 0.73], ["O", 0.3814, 0.3346, 0.8525], ["O", 0.4193, 0.8964, 0.6168], ["Al", 0.8312, 0.6113, 0.5907], ["O", 0.7035, 0.6992, 0.4888], ["O", 0.8859, 0.3162, 0.7864], ["O", 0.2391, 0.4258, 0.5987], ["O", 0.6512, 0.321, 0.6446], ["O", 0.0646, 0.6758, 0.8847], ["Al", 0.1693, 0.7299, 0.6776], ["O", 0.4027, 0.9494, 0.8723], ["O", 0.8595, 0.9879, 0.7275], ["O", 0.6359, 0.0552, 0.8599], ["O", 0.7643, 0.7406, 0.9439], ["O", 0.4052, 0.4843, 0.7576], ["O", 0.1905, 0.0329, 0.9489], ["Al", 0.0688, 0.6883, 0.7661], ["Ta", 0.8992, 0.12, 0.7614], ["Ta", 0.6389, 0.6419, 0.9281], ["O", 0.2681, 0.2931, 0.7426], ["O", 0.1638, 0.1695, 0.5708], ["O", 0.5294, 0.5201, 0.4896], ["Ta", 0.8759, 0.3782, 0.5255], ["O", 0.9138, 0.8813, 0.6463], ["Ta", 0.2703, 0.4753, 0.7218], ["O", 0.85, 0.5103, 0.6359], ["O", 0.4251, 0.8017, 0.7265], ["O", 0.3667, 0.8649, 0.9812], ["O", 0.9461, 0.6783, 0.7288], ["Ta", 0.6277, 0.6248, 0.8162], ["O", 0.6173, 0.4566, 0.8115], ["O", 0.9974, 0.5584, 0.8045], ["O", 0.948, 0.707, 0.5814], ["O", 0.1855, 0.5784, 0.7562], ["O", 0.0581, 0.9453, 0.5673], ["O", 0.3101, 0.7545, 0.4829], ["O", 0.5568, 0.804, 0.8998], ["O", 0.6187, 0.6472, 0.753], ["O", 0.0838, 0.425, 0.7021], ["Ta", 0.2909, 0.247, 0.8096], ["O", 0.1517, 0.3479, 0.811], ["Ta", 0.3162, 0.905, 0.7529], ["O", 0.2261, 0.1529, 0.868], ["Al", 0.7865, 0.6753, 0.7423], ["O", 0.2717, 0.0768, 0.7954], ["O", 0.495, 0.5307, 0.5787], ["O", 0.8035, 0.1072, 0.6472], ["Ta", 0.8108, 0.2707, 0.6333], ["O", 0.129, 0.9379, 0.8667], ["O", 0.0059, 0.2489, 0.8694], ["O", 0.8061, 0.5145, 0.7296], ["O", 0.8058, 0.2667, 0.4858], ["O", 0.7262, 0.1775, 0.7582], ["Al", 0.1899, 0.6125, 0.9175], ["Al", 0.0534, 0.2697, 0.6854], ["O", 0.874, 0.8237, 0.8727], ["Ta", 0.5508, 0.7915, 0.6095], ["O", 0.726, 0.6275, 0.8686], ["Al", 0.5626, 0.7377, 0.7103], ["O", 0.529, 0.6885, 0.6572], ["O", 0.9468, 0.0224, 0.9035], ["O", 0.6344, 0.1172, 0.4574], ["O", 0.0357, 0.7793, 0.8135], ["Ta", 0.9128, 0.6495, 0.8501], ["O", 0.2747, 0.848, 0.8128], ["Ta", 0.946, 0.5274, 0.687], ["O", 0.6272, 0.0165, 0.7018], ["O", 0.1974, 0.2353, 0.662]]}, "definitions": "The barrier for holes is the channel's valence edge less the insulator's, and that for electrons is the insulator's conduction edge less the channel's. By our own rule, the glass's valence edge passes over one filled level for every 20 anions, which in oxides usually puts it 0.2 to 0.7 eV under the highest, and with nitrogen can put it further. Its conduction edge passes over up to as many empty levels that are spread over fewer than ten atoms.", "run_times": ["r²SCAN and HSE06 on the channel's crystal in our DFT code (8 atoms): 120 s on 16 vCPUs (Intel Xeon).", "melt, quench and vibrations of the glass with PET-MAD, 6 runs (108 atoms): 1,697 to 1,790 s each on 4 vCPUs (AMD EPYC).", "r²SCAN relaxation of the glass in our DFT code, 6 runs (108 atoms): 125 to 575 s each on 16 vCPUs (AMD EPYC).", "levels of the glass in our DFT code, once with HSE06 and twice with dielectric-dependent PBE0, 6 runs (108 atoms): 189 to 618 s each on 16 vCPUs (AMD EPYC, Intel Xeon).", "melt and quench of the insulator on the channel with PET-MAD, 10 runs (224 atoms): 585 to 1,493 s each on 16 vCPUs (AMD EPYC, Intel Xeon).", "r²SCAN relaxation of the stack in our DFT code, 10 runs (224 atoms): 137 to 321 s each on 16 vCPUs (AMD EPYC, Intel Xeon)."]}